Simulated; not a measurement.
{"formula": "CuPO3", "space_group": "R-3", "property": "elastic stiffness", "method": {"name": "r²SCAN, from the stresses under small strains with the atoms relaxed, at 0 K", "program": "dft", "known_error": "In our tests of r²SCAN on semiconductors and insulators without moments, the bulk modulus was typically 6% from the measured one (167 crystals), and the shear modulus 4%, mostly too high (57)."}, "notes": ["The remaining notes are on the crystal's structure and ground state.", "r²SCAN binds monovalent Cu in oxides too weakly against divalent Cu and the metal, by about 0.1 eV for each Cu atom in our test against measurement. So it makes Cu₂O unstable against CuO and Cu, though the real one is stable.", "r²SCAN puts Cu's and Ag's filled d levels too high, so such a compound's gap is typically 0.8 to 1.5 eV too narrow, and can close."], "caution": "Some of these results are doubtful; see the notes after them.", "structure": {"cell": {"a": 16.677, "c": 5.736}, "sites": [["Cu", "18f", 0.0237, 0.4109, 0.0196], ["P", "18f", 0.0514, 0.8511, 0.9883], ["O", "18f", 0.0404, 0.8002, 0.7665], ["O", "18f", 0.0422, 0.1541, 0.9279], ["O", "18f", 0.0718, 0.5746, 0.8629]], "relaxed_in": "r²SCAN", "starting_structure": "a calculated one from the Alexandria database"}, "values": {"bulk_modulus_GPa": null, "shear_modulus_GPa": null, "young_modulus_GPa": null, "poisson_ratio": null, "elastically_stable": null, "elastic_constants_GPa": null, "density_g_per_cm3": 3.08}, "ground_state": {"method": "r²SCAN", "program": "dft", "energy_above_hull_meV_per_atom": 73, "magnetic_order": "none"}, "notes_on_the_results": {"notes": ["A strain of about 1% moves atoms by up to 0.85 Å, too far for the stresses to be taken as linear in it, so there are no reliable elastic constants. The crystal is very soft along that motion, or unstable. Atoms of the site O2, counting that element's sites in the structure's order, move furthest, one of them roughly along [10−2], under the strain ε₁ = −0.2%, ε₂ = −0.8%, ε₆ = +0.9% (x along a and y in the plane of a and b).", "A linear fit to the stresses all the same gives, in GPa, C₁₁ = 3.0, C₁₂ = 54.2, C₁₃ = 9.6, C₃₃ = 10.9, C₄₄ = −5.8, C₁₄ = 12.4, C₁₅ = 7.3 (atoms relaxed under strains of about 1%, x along a and y in the plane of a and b). By those the crystal would be mechanically unstable, but such a fit can't show that it is. These numbers may be far off, and don't count as results."]}, "run_times": {"this_property": ["r²SCAN relaxation in a fixed cell for the elastic constants, 4 runs (30 atoms, 54 k-points): from 2.1 min (15 steps) to 2.5 min (18 steps) on 16 vCPUs (AMD EPYC), summing to 9.2 min."]}}